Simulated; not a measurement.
{"formula": "V6MnFe5", "space_group": "Immm", "property": "magnetocrystalline anisotropy and orbital moments", "method": {"name": "r²SCAN with spin–orbit coupling, in the projected form, by second variation, summed by tetrahedra, without the spins' canting", "program": "dft", "known_error": "On 20 ferromagnetic metals in our tests, given their measured structures and orders, it had the measured easy direction for 16 and the anisotropy constant within a factor of two for 10, but another order can reverse its sign. r²SCAN has no unique form for spins that can tilt. On 60 random magnets with small cells, in the DFT code but with smearing, older PAW data and coarser k-meshes, the spin–orbit part in its multicollinear form, which we trust less, differed from the projected form's by a median of 21%, and had the other sign for 6."}, "notes": ["The anisotropy is for 0 K, and includes the dipolar energy. We haven't tested the orbital moments against measurements.", "The remaining notes are on the crystal's structure and ground state.", "r²SCAN puts the magnetic metals Cr, Fe and Co too low in energy beside many of their compounds, so one that has been made can seem unstable, most of all where that element is among its competing phases.", "r²SCAN can give a metal moments that are too large, or that the real one lacks, and can choose the wrong order.", "r²SCAN's large moments on V made several metals' volumes over 5% too large in our tests."], "caution": "Some of these results are doubtful; see the notes after them.", "structure": {"cell": {"a": 4.178, "b": 5.909, "c": 12.533}, "sites": [["V", "4g", 0, 0.2516, 0], ["V", "8l", 0, 0.2492, 0.3326], ["Mn", "2b", 0, 0.5, 0.5], ["Fe", "2c", 0.5, 0.5, 0], ["Fe", "4i", 0, 0, 0.166], ["Fe", "4j", 0.5, 0, 0.3332]], "relaxed_in": "r²SCAN", "starting_structure": "a calculated one from the Alexandria database"}, "values": {"anisotropy_constant_MJ_per_m3": 0.012, "anisotropy_energy_meV_per_magnetic_atom": 0.0009, "easy_axis": "a", "hard_axis": "c", "direction_is_clear_of_the_k_point_error": false, "spin_magnetisation_T": 0.31, "orbital_moments_μB": {"spins along a": {"V1": -0.028, "V2": -0.027, "Mn": 0.012, "Fe1": 0.045, "Fe2": 0.043, "Fe3": 0.044}, "spins along b": {"V1": -0.027, "V2": -0.027, "Mn": 0.012, "Fe1": 0.044, "Fe2": 0.044, "Fe3": 0.044}}}, "ground_state": {"method": "r²SCAN", "program": "dft", "energy_above_hull_meV_per_atom": 43, "magnetic_order": "ferrimagnetic"}, "notes_on_the_results": {"notes": ["In the calculated order, spins are opposed in all of the Fe1–V1 pairs at 2.55 Å and in all of the Fe3–V1 pairs at 2.55 Å. An element's sites are numbered as they come in the structure. The real crystal's pattern can be another.", "Spin–orbit coupling is added to the collinear state by second variation. In r²SCAN the spin moments within atomic spheres are V1 −1.59, V2 −1.53, Mn 2.83, Fe1 2.61, Fe2 2.60, Fe3 2.55 μB. The magnetic atoms are taken to be those of V1, V2, Mn, Fe1, Fe2 and Fe3.", "The easiest direction comes out as a. Spins along b cost 0.0009 meV per magnetic atom more, and along c, the hardest, 0.0020. The barrier between the first two is K = 0.0116 MJ/m³, to within about 0.0112 from the k-points and how they are summed. K is too near its error, so which direction is easier isn't settled.", "In meV per magnetic atom, the energy along b less that along a is made of +0.0006 from spin–orbit coupling in second variation with smearing, +0.0003 from removing the smearing and +0.0000 from the dipolar fields between the atoms (without a sample's shape). Half the change in each element's spin–orbit energy is V +0.0001, Mn +0.0002, Fe +0.0003. That splits what two elements cause together equally between them, and would add up to the first part if second order were exact.", "Orbital moments are means over a site's atoms, projected on orthogonalised (Löwdin) atomic orbitals, in second variation, and positive where parallel to the atom's spin.", "The anisotropy field 2|K|/M would be 0.094 T and the hardness 0.39, but no field, magnetic hardness or energy product is given as a value, since K's sign isn't settled.", "The dipolar part is summed over the spin density of the run without spin–orbit coupling. It leaves out each atom's field on itself, taking an atom to be all the points that lie nearest to it.", "In its projected form, r²SCAN sees the spin density only along the direction that is being tested, so a tilt of the spins away from that direction has no exchange field. Symmetry lets the spins cant when they lie along some of these directions. The projected form leaves out the energy of that canting, which can exceed the whole anisotropy, and reverse its sign.", "The finest k-mesh has 1,944 points. The directions' energies are summed on it by tetrahedra, which have no smearing but converge more slowly with the k-mesh. The density, the spin and orbital moments and the elements' shares have a Gaussian smearing of 0.1 eV. The PAW data and the cutoff, of 561 eV, are the defaults of the DFT code."]}, "run_times": {"this_property": ["r²SCAN single point (12 atoms, 243 k-points, spin-polarised): 15 s on 8 vCPUs (Intel Xeon).", "NumPy and SciPy, dipolar sum over the spin density: 4 s on 8 vCPUs (Intel Xeon).", "r²SCAN single point with force-theorem magnetic anisotropy, continued from the converged state (12 atoms, 243 k-points, 1,944-point k-mesh for the non-self-consistent bands, spin-polarised): 2.1 min on 8 vCPUs (Intel Xeon).", "Together these used 19 vCPU-minutes."]}}